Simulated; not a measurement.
{"formula": "Ce2SnO2", "space_group": "I4/mmm", "property": "optical response and colour of a metal", "method": {"name": "r²SCAN", "program": "dft", "known_error": "In our tests on 21 metals, its reflectance near 633 nm missed the measured one by 4 percentage points in the median, but by 19 to 28 in copper, TiN and AuAl₂, and in an earlier test by 38 in VN."}, "notes": ["The spectrum is that of independent particles, without local fields or spin–orbit coupling. The free electrons' damping isn't calculated, but taken as 0.1 eV. The transitions between bands are smeared by 0.1 eV, and their lifetimes, which would smooth peaks and dips, are left out.", "A reflectance is a flat surface's at normal incidence, and the colour is that of its mirror reflection in daylight. They and ε are means over polarisations. The film is free-standing and has that mean ε, and the sunlight is AM1.5G. The sphere is far smaller than the wavelength, and a value for a range is a mean over photon energy. The dip is the lowest clear local minimum from 390 to 750 nm, and its place is only rough.", "These are the figures of the magnetic order that is given, and can change much with that order. The plasma energy and colour can be far off if the moments are false. Correlation, which makes the electrons of a narrow f band heavier, is left out, so the real plasma energies are probably lower. r²SCAN misplaces the f levels of Ce, so the transitions from or to them are unreliable.", "The lowest plasmon is taken as the first energy at which ε₁ rises through zero with an ε₂ under 2, or under 5 if that zero is sharp. The strongest peak of energy loss can lie far higher.", "The remaining notes are on the crystal's structure and ground state.", "r²SCAN leaves the 4f electron of trivalent Ce at the Fermi level, which can make an insulator a metal. A partly filled 4f shell has several states in r²SCAN, and a calculation can end in one that is up to 0.1 eV per atom above the lowest.", "Without a U, r²SCAN can turn an insulating oxide or halide with moments into a metal.", "r²SCAN can give a metal moments that are too large, or that the real one lacks, and can choose the wrong order."], "structure": {"cell": {"a": 3.964, "c": 13.681}, "sites": [["Ce", "4e", 0, 0, 0.3387], ["Sn", "2a", 0, 0, 0], ["O", "4d", 0, 0.5, 0.25]], "relaxed_in": "r²SCAN", "starting_structure": "a calculated one, made by putting other elements into a structure from the Materials Project or the Crystallography Open Database and relaxing it with the learned potential PET-OMat"}, "values": {"unscreened_plasma_energy_of_free_electrons_eV": 2.46, "least_unscreened_plasma_energy_over_polarisations_eV": 0.53, "polarisation_of_plasmon_and_onset": "across c", "lowest_plasmon_eV": 2.71, "interband_onset_eV": null, "width_of_clear_window_above_plasmon_eV": 0.0, "reflectance_percent": {"450 nm": 17, "550 nm": 45, "633 nm": 42, "650 nm": 41}, "permittivity_at_633_nm": {"ε1": 0.05, "ε2": 9.0}, "dip_in_reflectance": {"wavelength_nm": 440, "reflectance_percent": 16}, "interband_ε2": {"0.5 eV": 39, "0.75 eV": 44, "1 eV": 16, "1.25 eV": 15, "1.5 eV": 12, "2 eV": 9.1, "3 eV": 4.3, "5 eV": 7.2}, "colour_CIELAB": {"L*": 71, "a*": -7, "b*": 28, "C*": 29}, "sunlight_absorbed_by_an_opaque_piece_percent": 53, "daylight_through_a_10_nm_film_percent": 52, "width_of_hyperbolic_range_eV": 0.0, "absorption_of_a_small_sphere_in_water_um2_per_um3": {"400 to 700 nm": 29, "700 to 1350 nm": 9.3}, "mean_interband_ε2_from_800_to_2500_nm": 24}, "ground_state": {"method": "r²SCAN", "program": "dft", "energy_above_hull_meV_per_atom": 0, "magnetic_order": "antiferromagnetic"}, "notes_on_the_results": {"notes": ["The free electrons' plasma energy is 2.46 eV (3.0 across c and 0.5 along c). The plasmon is given for light polarised across c, where the crystal conducts best. That polarisation's ε₁ first rises through zero at 0.38 eV, but with an ε₂ of 54 that is too damped to count as a plasmon. The lowest zero that is sharp, or has little loss, is the plasmon at 2.71 eV. By axis, the lowest plasmons are: 2.71 eV (a zero at 0.38 eV is too damped) across c and none under 8 eV (a zero at 5.90 eV is too damped) along c.", "Up to 8 eV, the mean ε₂ of the transitions between bands has local peaks of 46 at 0.6 eV, 4.7 at 3.2 eV, 7.4 at 4.7 eV and 3.8 at 7.7 eV. For light polarised across c, the ε₂ of the transitions between bands is already over 1 at 0.3 eV, the lowest energy that is looked at, so no onset is given. It is over 1 at the plasmon, so no clear window, in which it would stay under 1, opens there.", "At 633 nm, by axis, ε is −2.6 + 9.9i across c and 5.3 + 7.2i along c. Depending on the polarisation, it reflects 48% across c and 30% along c, a contrast of 18 points.", "Between 0.5 and 5 eV, a small sphere of it in water absorbs with its most prominent peak at 2.60 eV, where its cross-section for each volume is 51 μm² per μm³ and ε is −1.8 + 3.2i for the polarisation that absorbs most. The sphere's plasmon needs ε₁ near −3.5 and a small ε₂.", "From 0.65 eV to 2.71 eV, ε₁ is negative for one polarisation and positive for another, and that is the widest of several such stretches. But to count as hyperbolic it has to be larger in size than ε₂ in both, and no such range is 0.05 eV wide. Within that stretch it comes nearest at 1.00 eV, where ε is −21 + 22i across c and 19 + 6.4i along c."]}, "run_times": {"this_property": ["r²SCAN single point with independent-particle optics (5 atoms, 800 k-points, 56 empty bands, k·p interpolation between the k-points, spin-polarised): 67 min on 4 vCPUs (Intel Xeon)."]}}